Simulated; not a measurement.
{"formula": "Y2Ti2Si2C", "space_group": "I4/mmm", "property": "plasma frequency and Fermi velocity", "method": {"name": "r²SCAN", "program": "The DFT code and BoltzTraP2 26.3.1", "known_error": "In our tests on 28 metals, its plasma frequencies missed the measured ones by 13% in the median and were mostly too high, most of all in the magnets Fe and FeSn, at 1.7 and 2.6 times the measured."}, "notes": ["BoltzTraP2 interpolated the bands from 161 irreducible k-points. The sums over the Fermi surface are at 300 K, without spin–orbit coupling. The plasma frequency is Drude's, unscreened. All electrons are taken to have one mean free path λ, which isn't calculated. Correlations that make electrons heavier are left out.", "These are the figures of the magnetic order that is given, and can change much with that order.", "The remaining notes are on the crystal's structure and ground state.", "r²SCAN can give a metal moments that are too large, or that the real one lacks, and can choose the wrong order."], "values": {"plasma_frequency_eV": 2.13, "rms_fermi_velocity_1e5_m_per_s": 2.62, "resistivity_times_mean_free_path_1e-16_ohm_m2": 34.1, "lowest_plasma_frequency_eV": 2.08, "highest_plasma_frequency_eV": 2.22, "resistivity_times_mean_free_path_along_best_axis_1e-16_ohm_m2": 32.7, "resistivity_times_mean_free_path_along_worst_axis_1e-16_ohm_m2": 37.3, "spin_polarisation_of_current_percent": 55}, "structure": {"cell": {"a": 4.147, "c": 14.948}, "sites": [["Y", "4e", 0, 0, 0.1676], ["Ti", "4c", 0, 0.5, 0], ["Si", "4e", 0, 0, 0.3761], ["C", "2a", 0, 0, 0]], "relaxed_in": "r²SCAN", "starting_structure": "a calculated one from the Alexandria database"}, "ground_state": {"method": "r²SCAN", "program": "dft", "energy_above_hull_meV_per_atom": 5, "magnetic_order": "ferromagnetic"}, "notes_on_the_results": {"notes": ["The plasma frequency is 2.08 eV in the ab plane and 2.22 along c, with a root mean square of 2.13.", "The resistivity times λ is 32.7 × 10⁻¹⁶ Ω m² in the ab plane and 37.3 along c, with a harmonic mean of 34.1.", "The mean plasma frequency is 1.87 eV for the majority spin and 1.01 eV for the minority spin, which add in squares. In these sums the two spins have 0.34 and 0.13 states per eV and atom, with root-mean-square velocities of 2.71 and 2.37 × 10⁵ m/s. With one relaxation time, the current's spin polarisation is 55%, in favour of the majority spin."]}, "run_times": {"this_property": ["r²SCAN single point with band energies, 3 runs (7 atoms, 1,152 k-points, spin-polarised): from 14 s (bands at 161 k-points) to 23 s (bands at 320 k-points) on 16 vCPUs (Intel Xeon), summing to 56 s.", "BoltzTraP2, band interpolation and Boltzmann transport, 2 runs (7 atoms, 8 bands): 4 s (65 irreducible k-points) and 5 s (161 irreducible k-points) on 4 vCPUs (AMD EPYC).", "Together these used 16 vCPU-minutes."]}}